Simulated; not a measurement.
{"material": "amorphous Nb₅₃Ta₄₇ oxide", "nominal_atomic_percent": {"Nb": 15.14, "O": 71.43, "Ta": 13.43}, "how_its_cells_were_made": "The learned potential PET-MAD-S 1.6 cooled 6 melts of about 98 atoms (starting temperature 4100 to 4500 K) at 90 to 99 K/ps, with its pressure corrected to DFT's, to 45% of their starting temperature, and then to 300 K in a few ps. VASP, in r²SCAN+rVV10 without spin, then relaxed each glass's atoms and volume at 0 K. Springs kept the hot anions from pairing. So fast a quench leaves more disorder than a real glass has, and the composition may really crystallise or unmix.", "cells": 6, "density": {"method": "The volume that VASP's r²SCAN+rVV10 gave after the learned potential's quench.", "known_error": "It was 4% from the measured density (root mean square) in 45 oxide glasses and dense films.", "caution": "Some of these results are doubtful; see the notes after them.", "g_per_cm3": 5.58, "notes_on_the_results": {"caution": ["In cell 1, 6.7% of the volume lies over 2.2 Å from any atom, where another cell of this glass has 1%. Such holes can put the density, the conductivity and the dielectric constants far under a dense film's."]}}, "thermal_conductivity": {"method": "Calculated by the harmonic theory of Allen and Feldman, in r²SCAN+rVV10 without spin, by our plane-wave PAW DFT code. That relaxed each cell's atoms again at its volume, to 0.003 eV/Å, and found its force constants by perturbation theory, at 500 eV and Γ. They were interpolated to 4×4×4 wavevectors, with the long-ranged forces of the Born charges. A mode's diffusivity sums its couplings to the others by the heat flux, and we gave that sum's delta function a Gaussian's standard deviation of 1.1 meV, which is four spacings of the lower half of the modes. The modes have Bose–Einstein statistics, and the structure is frozen at every temperature. Anharmonicity, the long free paths of sound waves, any electrons' heat and a film's interfaces are left out.", "known_error": "It usually reads low, and it failed its check on films. For about 55 bulk oxide glasses at room temperature, it gave a median 0.8 of the measured value, and 0.65 to 1.1 for eight in ten. About a quarter of those were measured as diffusivities, which we multiplied by our own heat capacities. For 19 oxide and nitride films the median was 0.8 too, but that range was 0.5 to 1.6, and it predicted the changes between one laboratory's films no better than assuming none. In–Zn and In–Ga–Zn oxides read 0.45 to 0.75, and no oxide of Hf or Zr could be checked. Other temperatures are nearly unchecked, and the cold values can be much lower still, as Si₃N₄'s was at 100 K.", "numerical_tests": "In tests on three to fourteen oxide cells each, other k-points, a higher cutoff or HSE06 moved the value at 300 K by under 2%. Twice the atoms moved Al₂O₃'s by 2%, and SiO₂'s by −1 ± 8%. VASP's force constants, with our own sum, agreed within 3% in two cells.", "cautions": ["Some of these results are doubtful; see the notes after them."], "at_300_k_w_per_m_k": 0.664, "its_standard_error_over_the_cells": 0.02, "by_cell_at_300_k_w_per_m_k": {"1": 0.607, "2": 0.764, "3": 0.625, "4": 0.71, "5": 0.629, "6": 0.652}, "thermal_diffusivity_at_300_k_mm2_per_s": 0.322, "by_temperature_w_per_m_k": {"100 K": 0.355, "150 K": 0.475, "200 K": 0.559, "250 K": 0.62, "300 K": 0.664, "400 K": 0.723, "500 K": 0.757, "600 K": 0.778}, "notes_on_the_results": {"cautions": ["In cell 6, some interpolated modes away from Γ are imaginary, and are left out."]}}, "minimum_thermal_conductivity": {"method": "Cahill and Pohl's formula, for comparison, with the speeds of sound from Voigt's averages of VASP's r²SCAN+rVV10 elastic constants. For those a learned potential proposed how the ions follow a strain.", "known_error": "For about 75 oxides and nitrides, the value at 300 K was a median 1.0 times the measured one, and 0.7 to 1.6 for eight in ten. Such cells' Young's moduli average about a fifth under the measured ones, so the speeds are probably a tenth low.", "longitudinal_and_transverse_speeds_km_per_s": [3.99, 2.27], "at_300_k_w_per_m_k": 0.74, "at_high_temperature_w_per_m_k": 0.79}, "thermodynamics": {"method": "Our harmonic sums over the same r²SCAN+rVV10 modes of our DFT code, at constant volume.", "known_error": "They weren't checked against measurements. They leave out anharmonicity, expansion, the glass transition and the configurational entropy.", "heat_capacity_j_per_g_k": {"100 K": 0.158, "150 K": 0.234, "200 K": 0.292, "250 K": 0.337, "300 K": 0.37, "400 K": 0.414, "500 K": 0.44, "600 K": 0.456}, "vibrational_entropy_at_300_k_j_per_k_and_mole_of_atoms": 20.1, "zero_point_energy_mev_per_atom": 71.7}, "vibrations": {"method": "Our sums over the same harmonic r²SCAN+rVV10 modes and Allen–Feldman diffusivities of our DFT code, with the cells pooled. A participation ratio is 1 where all atoms share a mode's energy equally.", "known_error": "They weren't checked against measurements. In four cells of various glasses, VASP's wavenumbers agreed within about 5 cm⁻¹ (root mean square). So small a cell describes the lowest band poorly, and overstates a localised mode's participation ratio.", "columns": ["per cent of the modes", "their mean diffusivity in mm²/s", "per cent of the conductivity at 300 K", "their mean participation ratio at Γ", "per cent of the infrared intensity at Γ, by the Born charges of every cell"], "by_wavenumber_per_cm": {"0 to 100": [10.3, 0.554, 23.9, 0.28, 1.0], "100 to 200": [17.4, 0.367, 25.8, 0.4, 5.4], "200 to 300": [17.1, 0.313, 20.1, 0.42, 12.0], "300 to 400": [14.0, 0.267, 12.6, 0.37, 12.0], "400 to 500": [12.1, 0.187, 6.6, 0.27, 11.7], "500 to 600": [7.4, 0.195, 3.5, 0.18, 20.6], "600 to 700": [9.2, 0.222, 4.1, 0.21, 25.8], "700 to 800": [3.5, 0.16, 0.9, 0.16, 6.9], "800 to 900": [4.2, 0.345, 1.8, 0.23, 2.8], "900 to 1000": [4.5, 0.197, 0.9, 0.15, 1.8], "1000 to 1100": [0.3, 0.033, 0.0, 0.08, 0.1]}}, "dielectric_response": {"method": "Perturbation theory in r²SCAN+rVV10 by our DFT code, on a shifted 2×2×2 mesh, with the ions' part from the harmonic modes at Γ. One soft mode can dominate that part in a cell, so these are medians over every cell.", "known_error": "These weren't themselves checked against measurements. In 356 oxide cells both constants were a median 2% above those of a method in VASP, whose static constant erred by about 25% against measured oxides. That one was 1.6 to 1.8 times too high for five of nine films with much La or Zr, and only 0.4 to 0.6 of the four highest measured constants, those of Nb₂O₅, SrTa₂O₆, LaLuO₃ and a bismuth borate.", "electronic_dielectric_constant": 4.2, "static_dielectric_constant": 21.1, "mean_born_charges_e": {"Nb": 6.2, "O": -2.48, "Ta": 6.22}}, "run_times": ["r²SCAN+rVV10 relaxation, perturbation theory with a field and Allen–Feldman sums in our DFT code, 6 runs (98 atoms): 543 to 932 s each on 16 vCPUs (AMD EPYC)."]}